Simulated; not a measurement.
{"material": "amorphous SiO₂/largely crystalline HfO₂ with an oxide layer of 75% Sr and 25% Lu", "family": "dipole layers between amorphous silica and largely crystalline hafnia", "design": {"dopant": "Sr", "codopant": "Lu", "share": 25}, "added_cations_1e14_per_cm2": {"Lu": 1.81, "Sr": 5.44}, "method": "Learned potentials made this structure. NEP89 quenched the two films, and PET-MAD relaxed them, and then, with every mass set to 25 u, melted the middle of the stack at 5000 K, held it at 3200 K for 4.5 ps, cooled it to 1400 K in 9 ps and then to 100 K, and relaxed it. r²SCAN at 500 eV (PAW, Γ point, dipole correction) then relaxed it for up to 12 steps, towards 0.12 eV/Å. Atoms tagged 0 stayed where the potentials put them, and those tagged 2 moved as one body. The undoped stacks' and crystalline oxides' values were calculated beforehand in the DFT code, with the same PAW files. A threshold shift is the vacuum step of a blank, which is the same stack with a layer of HfO₂, less this stack's.", "check_against_measurements": "This method missed its check: for six elements, differences between mean shifts were 0.32 V off, where 0.25 was allowed and predicting no change gives 0.44. That supports a large change's direction, and not its size. The other quantities are unchecked. No measured shift was compared for Lu. Measured with Sr alone, in other stacks: the most negative of five caps of unknown dose (Kirsch et al., Applied Physics Letters, 2008), whose shifts were 0.25 to 0.6 V in size (Sivasubramani et al., VLSI Symposium 2007).", "limits": "There is no silicon channel, gate metal or fixed charge, and the layer was put at the interface by hand. The potentials have no explicit long-range electrostatics. PET-MAD's energies favour large dipoles more than r²SCAN's do, so it probably exaggerates differences between layers. The slab's free faces can set its gap. The melt's height is fixed by an assumed volume for each oxide, which the added thickness mostly repeats.", "note": "This is one small glass. Its step scatters from glass to glass by 0.6 to 1.2 V, depending on the layer, so only the mean of many is a prediction. A state's shares are as the DFT code divides it among the atoms, and another division would give other shares.", "zero_of_the_shifts": "The blank only adds HfO₂ to HfO₂, which should shift nothing, yet its vacuum step lies 0.26 ± 0.05 V from that of the stack with no layer, for an unknown cause. So the zero of these shifts is unsure by about that much, and those from the blank were mostly more negative than the measured ones.", "threshold_shift_of_all_cells_V": {"mean": -1.041, "standard_error": 0.085, "cells": 128, "mean_from_the_stack_with_no_layer": -0.776}, "r2SCAN": {"vacuum_step_hafnia_less_silica_eV": -0.56, "slab_gap_eV": 3.813, "highest_filled_state_shares": {"Si": 0.0, "O": 0.95, "Hf": 0.04, "Sr": 0.0, "Lu": 0.0}, "lowest_empty_state_shares": {"Si": 0.21, "O": 0.64, "Hf": 0.02, "Sr": 0.1, "Lu": 0.02}, "threshold_shift_V": -1.522, "largest_force_left_eV_per_angstrom": 0.079, "dopants": {"Lu": {"effective_coordination_number": 5.16, "oxygen_bond_angstrom": 2.217, "share_of_its_oxygens_on_Si": 0.75, "share_of_its_oxygens_on_Hf": 0.25}, "Sr": {"effective_coordination_number": 5.6, "oxygen_bond_angstrom": 2.558, "share_of_its_oxygens_on_Si": 0.57, "share_of_its_oxygens_on_Hf": 0.46}}, "Si_O_Si_bridges": 42, "oxygens_on_one_Si": 12, "O_O_bonds": 0}, "structure_from_the_learned_potentials": {"cell_angstrom": [10.5, 10.5, 29.0], "elements": "Si Si Si O O Si O Si O O O O O Si O Si O Si O O O Si O O Si O O O O O Si Si Si O Si Si O Si O O O O Si O Si O O O O O Si Si O O O Si Si O O O Si O O Si O O O O O O O O Hf O O O Hf O O O O O O O O O O O Hf Hf O O O O Hf O Hf Hf Hf Hf Hf O O O O Hf O Hf O Hf Hf O O O O Hf O O Hf O Hf Hf Hf O O Hf Hf O Hf Hf O O O O Hf O O O O O O O O O O Sr O Sr O O Sr O O O O Lu Sr Sr O Sr Lu", "tags": "10000010011110101010001000001111110011000001101000111111111011110110100012221221221222211111122111212121121212221121112221122111221221211122122111111111111111111", "positions_angstrom": [[3.731, 6.851, 11.997], [4.351, 6.326, 8.892], [2.448, 8.462, 8.043], [2.838, 4.144, 6.203], [7.627, 9.33, 5.345], [5.653, 1.527, 7.793], [5.11, 0.846, 9.154], [7.677, 0.293, 6.04], [6.146, 0.677, 6.473], [8.491, 5.42, 14.693], [2.381, 7.612, 12.483], [3.868, 6.56, 10.414], [1.301, 9.946, 13.119], [7.079, 5.138, 6.146], [8.762, 0.89, 14.701], [1.261, 4.443, 6.453], [1.927, 3.249, 12.604], [0.442, 7.311, 6.394], [4.493, 9.816, 10.942], [1.574, 8.473, 6.66], [0.241, 3.421, 5.652], [9.214, 2.897, 5.968], [8.544, 6.821, 12.477], [8.537, 1.519, 5.309], [8.112, 7.9, 5.976], [5.745, 7.101, 8.734], [7.882, 7.853, 7.596], [10.353, 6.924, 7.845], [0.336, 3.364, 10.492], [9.8, 8.005, 10.443], [0.29, 7.237, 9.393], [0.29, 3.312, 12.12], [8.334, 7.487, 10.996], [0.869, 5.914, 10.109], [7.291, 6.694, 8.586], [4.309, 4.074, 6.882], [1.51, 8.107, 15.066], [5.218, 8.938, 13.504], [3.362, 9.729, 8.391], [4.557, 2.524, 7.194], [8.149, 4.062, 5.584], [8.451, 0.153, 7.458], [8.473, 1.536, 8.326], [8.04, 6.287, 9.948], [3.749, 0.064, 9.748], [7.405, 5.312, 7.737], [1.406, 8.418, 9.303], [3.285, 7.091, 7.958], [7.002, 2.208, 8.396], [9.685, 7.836, 5.541], [2.135, 8.708, 13.702], [8.506, 5.281, 13.124], [7.23, 8.577, 10.831], [3.582, 5.338, 12.622], [7.146, 4.534, 12.544], [8.678, 1.151, 13.124], [3.286, 3.948, 11.88], [8.768, 1.037, 9.825], [2.777, 4.082, 10.328], [4.376, 4.826, 8.316], [6.307, 3.199, 12.99], [5.03, 7.592, 12.578], [2.526, 0.902, 10.347], [1.283, 4.401, 9.665], [0.984, 4.418, 8.073], [4.719, 3.081, 12.224], [7.32, 1.972, 12.475], [9.368, 2.627, 7.566], [8.643, 10.252, 12.343], [7.318, 6.586, 5.411], [1.026, 5.926, 5.815], [5.529, 4.662, 5.956], [0.73, 10.16, 19.476], [3.64, 6.469, 21.868], [6.127, 1.223, 23.628], [3.64, 9.969, 21.87], [5.749, 2.943, 19.348], [6.17, 6.47, 21.671], [0.922, 6.465, 21.692], [5.028, 4.868, 20.064], [6.126, 4.721, 23.625], [3.328, 1.216, 23.688], [5.263, 10.468, 17.807], [8.567, 8.217, 23.691], [0.882, 4.716, 23.648], [6.127, 8.226, 23.621], [8.897, 2.962, 21.876], [3.134, 6.101, 17.371], [6.056, 9.93, 19.573], [5.83, 7.454, 16.381], [4.854, 8.28, 20.034], [10.278, 4.462, 20.05], [5.879, 3.156, 17.364], [6.169, 9.976, 21.667], [2.179, 6.467, 23.271], [9.845, 10.093, 17.918], [2.222, 7.955, 17.019], [0.569, 6.378, 19.48], [10.014, 1.214, 22.171], [9.031, 2.816, 19.0], [7.42, 9.968, 23.256], [2.262, 5.12, 19.686], [0.924, 9.968, 21.69], [4.918, 1.158, 20.071], [1.966, 9.93, 17.731], [2.179, 2.965, 23.271], [5.67, 5.674, 15.674], [10.012, 4.714, 22.174], [8.898, 6.355, 18.958], [7.42, 6.467, 23.258], [2.179, 9.967, 23.272], [8.896, 9.965, 21.874], [4.133, 8.364, 16.66], [2.248, 7.707, 19.233], [6.172, 2.966, 21.668], [1.738, 3.124, 19.675], [10.056, 1.249, 20.07], [7.351, 1.489, 19.132], [7.42, 2.964, 23.257], [3.327, 8.217, 23.687], [4.758, 4.719, 22.152], [3.829, 6.436, 19.21], [7.086, 6.168, 19.739], [0.924, 2.961, 21.689], [3.642, 2.968, 21.872], [9.037, 8.255, 18.127], [3.448, 0.911, 17.975], [0.555, 2.825, 18.167], [4.757, 8.22, 22.15], [4.759, 1.219, 22.151], [10.288, 8.305, 20.042], [0.883, 8.218, 23.648], [8.566, 4.714, 23.689], [8.666, 2.886, 17.045], [10.013, 8.217, 22.173], [7.502, 4.187, 19.477], [2.192, 1.057, 19.665], [0.313, 7.227, 17.58], [0.883, 1.218, 23.648], [8.569, 1.213, 23.69], [3.586, 2.925, 18.656], [8.897, 6.466, 21.879], [3.326, 4.718, 23.686], [7.485, 8.516, 19.417], [7.831, 8.101, 16.583], [3.367, 0.836, 12.745], [6.168, 3.057, 14.578], [0.231, 10.449, 10.812], [6.257, 8.49, 14.643], [5.781, 10.358, 12.999], [0.368, 1.315, 16.272], [10.079, 1.952, 12.631], [9.908, 4.554, 12.639], [5.861, 6.511, 18.261], [3.677, 9.267, 14.018], [7.249, 4.303, 16.061], [3.849, 4.0, 16.332], [7.004, 1.089, 16.499], [2.906, 1.672, 16.261], [8.739, 8.581, 14.36], [6.709, 0.04, 11.045]]}, "structure_after_r2SCAN": {"cell_angstrom": [10.5, 10.5, 29.0], "elements": "Si Si Si O O Si O Si O O O O O Si O Si O Si O O O Si O O Si O O O O O Si Si Si O Si Si O Si O O O O Si O Si O O O O O Si Si O O O Si Si O O O Si O O Si O O O O O O O O Hf O O O Hf O O O O O O O O O O O Hf Hf O O O O Hf O Hf Hf Hf Hf Hf O O O O Hf O Hf O Hf Hf O O O O Hf O O Hf O Hf Hf Hf O O Hf Hf O Hf Hf O O O O Hf O O O O O O O O O O Sr O Sr O O Sr O O O O Lu Sr Sr O Sr Lu", "tags": "10000010011110101010001000001111110011000001101000111111111011110110100012221221221222211111122111212121121212221121112221122111221221211122122111111111111111111", "positions_angstrom": [[3.627, 6.868, 11.962], [4.351, 6.326, 8.892], [2.448, 8.462, 8.043], [2.838, 4.144, 6.203], [7.627, 9.33, 5.345], [5.653, 1.527, 7.793], [5.098, 0.854, 9.147], [7.677, 0.293, 6.04], [6.146, 0.677, 6.473], [8.338, 5.523, 14.68], [2.266, 7.614, 12.435], [3.812, 6.54, 10.392], [1.266, 10.018, 12.96], [7.079, 5.138, 6.146], [8.605, 0.99, 14.699], [1.261, 4.443, 6.453], [1.843, 3.291, 12.596], [0.442, 7.311, 6.394], [4.451, 9.82, 10.917], [1.574, 8.473, 6.66], [0.241, 3.421, 5.652], [9.214, 2.897, 5.968], [8.511, 6.874, 12.463], [8.537, 1.519, 5.309], [8.112, 7.9, 5.976], [5.745, 7.101, 8.734], [7.882, 7.853, 7.596], [10.353, 6.924, 7.845], [0.25, 3.401, 10.497], [9.779, 8.039, 10.417], [0.279, 7.253, 9.394], [0.204, 3.354, 12.125], [8.319, 7.518, 10.977], [0.823, 5.923, 10.116], [7.291, 6.694, 8.586], [4.309, 4.074, 6.882], [1.312, 8.25, 14.97], [5.105, 8.963, 13.418], [3.362, 9.729, 8.391], [4.557, 2.524, 7.194], [8.149, 4.062, 5.584], [8.451, 0.153, 7.458], [8.473, 1.536, 8.326], [8.044, 6.297, 9.943], [3.724, 0.085, 9.734], [7.405, 5.312, 7.737], [1.411, 8.415, 9.302], [3.285, 7.091, 7.958], [7.002, 2.208, 8.396], [9.685, 7.836, 5.541], [2.017, 8.764, 13.608], [8.426, 5.344, 13.114], [7.212, 8.602, 10.787], [3.483, 5.367, 12.615], [7.089, 4.597, 12.485], [8.582, 1.208, 13.117], [3.212, 3.978, 11.872], [8.748, 1.051, 9.823], [2.717, 4.085, 10.319], [4.376, 4.826, 8.316], [6.244, 3.268, 12.943], [4.934, 7.615, 12.497], [2.508, 0.945, 10.305], [1.227, 4.411, 9.671], [0.984, 4.418, 8.073], [4.663, 3.14, 12.186], [7.242, 2.026, 12.437], [9.368, 2.627, 7.566], [8.567, 10.301, 12.352], [7.318, 6.586, 5.411], [1.026, 5.926, 5.815], [5.529, 4.662, 5.956], [0.459, 10.416, 19.439], [3.327, 6.73, 21.823], [5.814, 1.483, 23.582], [3.327, 10.229, 21.824], [5.452, 3.19, 19.29], [5.856, 6.73, 21.625], [0.609, 6.726, 21.646], [4.728, 5.11, 20.018], [5.813, 4.981, 23.579], [3.015, 1.476, 23.643], [4.983, 10.676, 17.76], [8.254, 8.477, 23.645], [0.569, 4.976, 23.602], [5.814, 8.486, 23.575], [8.583, 3.223, 21.83], [2.857, 6.36, 17.352], [5.745, 10.158, 19.544], [5.548, 7.668, 16.37], [4.516, 8.551, 19.994], [9.96, 4.715, 20.005], [5.587, 3.317, 17.298], [5.856, 10.236, 21.621], [1.866, 6.727, 23.226], [9.559, 10.372, 17.896], [1.954, 8.195, 16.968], [0.264, 6.63, 19.427], [9.701, 1.474, 22.125], [8.744, 3.063, 18.982], [7.107, 10.228, 23.21], [1.95, 5.376, 19.654], [0.61, 10.228, 21.644], [4.61, 1.398, 20.007], [1.704, 10.168, 17.69], [1.865, 3.225, 23.225], [5.443, 5.855, 15.712], [9.698, 4.974, 22.128], [8.607, 6.612, 18.902], [7.107, 6.727, 23.212], [1.866, 10.227, 23.226], [8.583, 10.225, 21.828], [3.847, 8.597, 16.514], [1.939, 7.959, 19.177], [5.858, 3.226, 21.622], [1.448, 3.378, 19.646], [9.779, 1.514, 20.031], [7.067, 1.755, 19.115], [7.106, 3.224, 23.211], [3.014, 8.477, 23.642], [4.445, 4.979, 22.106], [3.525, 6.69, 19.207], [6.803, 6.428, 19.709], [0.611, 3.221, 21.643], [3.329, 3.228, 21.826], [8.747, 8.535, 18.136], [3.177, 1.152, 17.942], [0.281, 3.099, 18.129], [4.444, 8.481, 22.104], [4.446, 1.479, 22.105], [9.99, 8.569, 19.997], [0.57, 8.478, 23.602], [8.253, 4.974, 23.643], [8.409, 3.06, 17.016], [9.699, 8.477, 22.128], [7.198, 4.449, 19.366], [1.902, 1.316, 19.623], [0.009, 7.513, 17.51], [0.57, 1.478, 23.602], [8.256, 1.473, 23.644], [3.295, 3.182, 18.616], [8.584, 6.726, 21.833], [3.013, 4.978, 23.64], [7.191, 8.754, 19.436], [7.503, 8.444, 16.62], [3.305, 0.897, 12.719], [6.102, 3.165, 14.528], [0.196, 10.485, 10.791], [6.11, 8.482, 14.56], [5.698, 10.393, 12.96], [0.096, 1.589, 16.264], [9.992, 2.0, 12.643], [9.838, 4.596, 12.682], [5.549, 6.809, 18.265], [3.564, 9.295, 13.907], [7.007, 4.461, 16.05], [3.541, 4.245, 16.33], [6.808, 1.231, 16.507], [2.637, 1.91, 16.23], [8.571, 8.624, 14.408], [6.665, 0.064, 11.028]]}, "run_times": ["melt and quench of 2 cells with the learned potential PET-MAD, 64 runs (161 atoms): 2,335 to 5,266 s each on 4 vCPUs (AMD EPYC, Intel Xeon).", "r²SCAN relaxation, 128 runs (161 atoms): 110 to 1,275 s each on 16 vCPUs (AMD EPYC, Intel Xeon).", "HSE06 single point, 4 runs (161 atoms): 382 to 676 s each on 16 vCPUs (AMD EPYC)."]}